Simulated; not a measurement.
{"formula": "LaCuSnSeS2", "space_group": "Cmcm", "property": "relaxed structure and formation energy", "method": {"name": "r²SCAN", "program": "dft", "known_error": "On compounds other than oxides and halides in our tests, it missed measured formation enthalpies by 0.06 eV per atom and volumes by 1.6% on average. Its competing phases and elements may have used any of our builds. Put on one zero, their energies agreed within 0.13 meV per atom in nine of ten, but about one magnetic run in fifty ended in another state."}, "notes": ["A learned potential took the relaxation's first steps, and DFT finished it. No distortion of lower symmetry was looked for, except any that an order of spins or orbitals brings, so the crystal may be unstable against one.", "The values with spin–orbit coupling rest on a further run, with no atom moved. All the others leave it out.", "The hull is built from a list of measured and predicted phases of these elements, in the same method. Most of those were relaxed by a learned potential and then loosely by DFT, which in a few left the potential's cell as it was.", "In our tests the cohesive energies of 22 transition metals missed by 0.4 eV per atom on average, and a compound carries its elements' errors in proportion.", "Our list of phases has no other structure of this formula, so none was compared.", "r²SCAN puts Cu's and Ag's filled d levels too high, so such a compound's gap is typically 0.6 to 1.1 eV too narrow, and can close."], "values": {"formation_energy_eV_per_atom": -1.162, "energy_above_hull_meV_per_atom": 127, "cohesive_energy_eV_per_atom": 4.42, "band_gap_eV": 1.52, "gap_is_direct": false, "least_direct_gap_eV": 1.71, "density_g_per_cm3": 5.24, "volume_Å3_per_atom": 24.5, "magnetic_order": "none", "formation_energy_with_spin_orbit_eV_per_atom": -1.157, "band_gap_with_spin_orbit_eV": 1.5, "least_direct_gap_with_spin_orbit_eV": 1.69, "dimensions_of_bonding": 3, "is_polar": false, "nearest_neighbours_Å": {"Cu–S": 2.31, "Cu–Se": 2.52, "La–S": 2.88, "Sn–S": 2.96}, "neighbours": {"La": "4 S at 2.88 Å, 2 Se at 3.02 Å and 4 Cu at 3.47 Å [LaS₄Se₂ octahedron, angles 85 to 95°]", "Cu": "2 S at 2.31 Å, 2 Se at 2.52 Å, 2 Sn at 3.28 Å and 4 La at 3.47 Å [CuS₂Se₂ tetrahedron, angles 104 to 112°]", "Sn": "4 S at 2.96 Å, 2 Se at 3.14 Å and 2 Cu at 3.28 Å [SnS₄Se₂ trigonal prism]", "Se": "2 Cu at 2.52 Å (106° apart), 2 La at 3.02 Å and 2 Sn at 3.14 Å", "S": "1 Cu at 2.31 Å, 2 La at 2.88 Å and 2 Sn at 2.96 Å"}, "lowest_mixture_of_other_formulas": [{"formula": "LaCuS2", "space_group": "Pnma", "share_of_atoms": 0.667, "formation_energy_eV_per_atom": -1.706, "structure_is_from": "our own calculations"}, {"formula": "SnSe", "space_group": "Pnma", "share_of_atoms": 0.333, "formation_energy_eV_per_atom": -0.455, "structure_is_from": "the Materials Project"}], "energy_above_that_mixture_meV_per_atom": 127}, "structure": {"cell": {"a": 4.042, "b": 12.997, "c": 11.193}, "sites": [["La", "4a", 0, 0, 0], ["Cu", "4c", 0, 0.4706, 0.25], ["Sn", "4c", 0, 0.7718, 0.25], ["Se", "4c", 0, 0.087, 0.25], ["S", "8f", 0, 0.3616, 0.0871]], "relaxed_in": "r²SCAN", "before_relaxation": {"source": "a calculated one from the Open Quantum Materials Database", "space_group": "Cmcm", "cell": {"a": 4.034, "b": 13.125, "c": 11.11}, "sites": [["La", "4a", 0, 0, 0], ["Cu", "4c", 0, 0.4713, 0.25], ["Sn", "4c", 0, 0.7727, 0.25], ["Se", "4c", 0, 0.0887, 0.25], ["S", "8f", 0, 0.3623, 0.0852]]}}, "notes_on_the_results": {"notes": ["Through its 2 Se and 4 S, La shares edges with 2 La, 4 Cu and 2 Sn, and corners with 2 La (La–Se–La 136°) and 8 Sn. Through its 2 Se and 2 S, Cu shares edges with 4 La and 3 Sn, and corners with 2 Cu (Cu–Se–Cu 106°) and 2 Sn. Through its 2 Se and 4 S, Sn shares faces with 2 Sn, edges with 2 La and 3 Cu, and corners with 8 La and 2 Cu.", "The formation energy is relative to double hcp La, fcc Cu, grey Sn, trigonal Se and orthorhombic S₈.", "No moments survive from a start with parallel spins.", "The band gap is indirect, from Γ to a point near k = (0, 0.67, 0). The least direct gap lies at the zone-boundary point k = (0, 1, 0). Here k is in the reciprocal axes of the conventional cell."]}, "run_times": {"relaxation_and_ground_state": ["The learned potential PET-MAD, first guess at the structure, which DFT may not use (12 atoms): 10 s on 4 vCPUs (AMD EPYC).", "r²SCAN single point, 2 runs (12 atoms): 12 s (24 k-points) and 16 s (40 k-points, spin-polarised) on 4 vCPUs (AMD EPYC).", "r²SCAN relaxation (12 atoms, 40 k-points, 8 steps): 28 s on 4 vCPUs (AMD EPYC).", "r²SCAN relaxation (12 atoms, 162 k-points, 2 steps): 12 s on 16 vCPUs (AMD EPYC).", "r²SCAN single point with band energies, 2 runs (12 atoms, 40 k-points): 22 s (bands at 34 k-points) and 24 s (bands at 51 k-points) on 4 vCPUs (AMD EPYC).", "r²SCAN+SOC single point with band energies (12 atoms, 24 k-points, bands at 12 k-points): 14 s on 16 vCPUs (AMD EPYC).", "Together these used 14 vCPU-minutes."]}}